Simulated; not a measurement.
{"formula": "Gd2Zn(SO4)2(TeO3)2", "space_group": "P-1", "property": "orbital make-up of the electronic states", "method": {"name": "r²SCAN, with Löwdin's projections of the states", "program": "our DFT code", "known_error": "In our tests on 61 crystals, our DFT code and VASP agreed within 0.05 eV on a centre and 1 point on a share nine times in ten, but another choice of orbitals often changes a share by 10 to 60% of itself, and typically moves a centre by 0.1 eV, or by 0.3 for an early metal's d and 0.7 for a metal's p."}, "notes": ["Our DFT code projects the states on free atoms' orbitals, made orthogonal by Löwdin's method, and our own script averages over energy, so counts and shares are approximate.", "A shell's centre is the mean energy of the middle 80% of its filled states, over all its element's atoms, and its marks are the means around their 10% and 90% points. Its count includes its share of the bonds, so a formally empty shell has one too.", "What a shell has below the lowest energy that is counted, as in the 2s bands of N, O and F, is left out, so its count can be short.", "In our tests against measurement (in arXiv:1505.05245 and arXiv:2007.11150), r²SCAN put the d states of Zn and Cd 1.6 to 3.2 eV too high.", "r²SCAN puts Gd's filled 4f states about 3 eV too high, and its empty ones too low.", "Energies are from the valence-band top, and states are counted down to −12 eV, or −17 for Zn 3d and Te 5s. A shell may have gaps between its marks, so its centre is a mean and needn't be a level. Weight in a distant band can pull a mark far out, and the centre too.", "The shares of the highest filled and the lowest empty state are means over any states that are degenerate with them. Those within 0.3 eV can differ, since a flatter band nearby can outweigh that state.", "The rest of the states lies in shells that aren't named, such as most elements' outer s, or in no orbital, as between the atoms. Most metals' empty p shells aren't projected on, so their neighbours' counts and shares take in part of that weight.", "The d shell of Gd is wide enough to take in part of the neighbours' states, so its weight in the filled states can be too high.", "These states are calculated without spin–orbit coupling, which would split Gd 4f and Te 5p.", "The remaining notes are on the crystal's structure and ground state.", "The gap in r²SCAN is typically 20 to 30% too narrow, by our tests.", "With spin–orbit coupling a gap in r²SCAN is usually too narrow, so it needn't be nearer the real one than the gap without.", "r²SCAN can choose the wrong magnetic order, or give one to a crystal that really has none."], "caution": "The crystal's structure or ground state is in some doubt; see the notes after the results.", "structure": {"cell": {"a": 5.286, "b": 7.879, "c": 8.147, "alpha": 64.13, "beta": 73.21, "gamma": 85.59}, "sites": [["Gd", "2i", 0.0813, 0.2516, 0.5167], ["Zn", "1a", 0, 0, 0], ["Te", "2i", 0.4837, 0.7293, 0.1587], ["S", "2i", 0.2363, 0.7526, 0.7522], ["O", "2i", 0.1057, 0.5912, 0.7567], ["O", "2i", 0.1281, 0.7721, 0.9303], ["O", "2i", 0.1798, 0.9218, 0.589], ["O", "2i", 0.2503, 0.924, 0.1638], ["O", "2i", 0.253, 0.5627, 0.3921], ["O", "2i", 0.2801, 0.1923, 0.7512], ["O", "2i", 0.4764, 0.2688, 0.281]], "relaxed_in": "r²SCAN", "starting_structure": "a calculated one from the Materials Project"}, "values": {"filled_shells": {"Gd 5d": {"electrons_per_atom": 1.1, "centre_eV": -3.51, "lower_mark_eV": -7.4, "upper_mark_eV": -1.1}, "Gd 4f": {"electrons_per_atom": 7.1, "centre_eV": -2.72, "lower_mark_eV": -3.1, "upper_mark_eV": -2.3}, "Zn 3d": {"electrons_per_atom": 9.9, "centre_eV": -3.95, "lower_mark_eV": -5.0, "upper_mark_eV": -1.8}, "Te 5s": {"electrons_per_atom": 1.3, "centre_eV": -7.78, "lower_mark_eV": -9.5, "upper_mark_eV": -0.9}, "Te 5p": {"electrons_per_atom": 1.9, "centre_eV": -3.85, "lower_mark_eV": -5.5, "upper_mark_eV": -0.9}, "S 3p": {"electrons_per_atom": 1.2, "centre_eV": -6.55, "lower_mark_eV": -7.2, "upper_mark_eV": -4.2}, "O 2p": {"electrons_per_atom": 4.9, "centre_eV": -2.82, "lower_mark_eV": -6.7, "upper_mark_eV": -0.7}}, "shares_within_0.3_eV_of_the_valence_band_top_percent": {"O 2p": 78, "Zn 3d": 17, "Gd 5d": 1, "Te 5s": 1, "Te 5p": 1, "the rest": 2}, "shares_within_0.3_eV_of_the_conduction_band_bottom_percent": {"Gd 4f": 95, "Te 5p": 2, "O 2p": 1, "Gd 5d": 1, "the rest": 1}, "shares_of_the_highest_filled_state_percent": {"O 2p": 81, "Zn 3d": 16, "the rest": 2}, "shares_of_the_lowest_empty_state_percent": {"Gd 4f": 80, "Te 5p": 12, "O 2p": 3, "Gd 5d": 2, "the rest": 3}, "other_spins_edge_below_the_valence_band_top_eV": 0.02, "other_spins_edge_above_the_conduction_band_bottom_eV": 0.19, "top_and_bottom_have_opposite_spins": true}, "ground_state": {"method": "r²SCAN", "program": "our DFT code", "energy_above_hull_meV_per_atom": 0, "magnetic_order": "ferromagnetic", "kind_of_order_is_decided_in_this_method": false}, "notes_on_the_results": {"notes": ["The remaining notes are on the crystal's structure and ground state.", "The magnetic order is undecided, since the lowest states are too close to rank with confidence."]}, "run_times": {"this_property": ["Our DFT code, r²SCAN single point with density of states (21 atoms, 80 k-points, 704-point k-mesh for the density of states, spin-polarised): 2.6 min on 16 vCPUs (AMD EPYC)."]}}